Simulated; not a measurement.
{"formula": "PaMnH6", "space_group": "R-3m", "property": "relaxed structure and formation energy", "method": {"name": "r²SCAN", "program": "dft", "known_error": "On compounds of Pa to Cm in our tests, with or without rVV10, it missed over 50 measured formation enthalpies by 0.07 to 0.08 eV per atom and 147 volumes by 2.2% on average. Its competing phases and elements may have used any of our builds. Put on one zero, their energies agreed within 0.13 meV per atom in nine of ten, but about one magnetic run in fifty ended in another state."}, "notes": ["A learned potential took the relaxation's first steps, and DFT finished it. No distortion of lower symmetry was looked for, except any that an order of spins or orbitals brings, so the crystal may be unstable against one.", "The values with spin–orbit coupling rest on a further run, with no atom moved. All the others leave it out. With Pa to Cm we haven't tested the coupling's effect on the formation energy against measurement, and it can differ much between functionals and between programs.", "The hull is built from a list of measured and predicted phases of these elements, in the same method. Most of those were relaxed by a learned potential and then loosely by DFT, which in a few left the potential's cell as it was.", "In our tests the cohesive energies of 22 transition metals missed by 0.4 eV per atom on average, and a compound carries its elements' errors in proportion.", "In our tests the cohesive energies of Th to Cm missed by up to 1 eV per atom.", "The formation energy leaves out zero-point energy, which matters with so much hydrogen.", "Our list of phases has no other structure of this formula, so none was compared.", "Few compounds of Pa have been made, so a missing competing phase is likelier than usual.", "Protactinium has no stable isotope, so this crystal is radioactive."], "caution": "Some of these results are doubtful; see the notes after them.", "values": {"formation_energy_eV_per_atom": -0.263, "energy_above_hull_meV_per_atom": 0, "cohesive_energy_eV_per_atom": 3.22, "band_gap_eV": 0.57, "gap_is_direct": false, "least_direct_gap_eV": 1.09, "density_g_per_cm3": 8.65, "volume_Å3_per_atom": 7.01, "magnetic_order": "none", "formation_energy_with_spin_orbit_eV_per_atom": -0.269, "band_gap_with_spin_orbit_eV": 0.57, "least_direct_gap_with_spin_orbit_eV": 0.92, "dimensions_of_bonding": 3, "is_polar": false, "nearest_neighbours_Å": {"Mn–H": 1.58, "Pa–H": 2.33}, "neighbours": {"Pa": "18 H (12 at 2.33 and 6 at 2.85 Å) and 6 Mn at 3.04 Å", "Mn": "6 H at 1.58 Å and 6 Pa at 3.04 Å [MnH₆ octahedron, angles 86 to 94°]", "H": "1 Mn at 1.58 Å and 3 Pa (2 at 2.33 and 1 at 2.85 Å)"}, "lowest_mixture_of_other_formulas": [{"formula": "Pa4H15", "space_group": "I-43d", "share_of_atoms": 0.594, "formation_energy_eV_per_atom": -0.402, "structure_is_by_analogy": true}, {"formula": "MnH2", "space_group": "Fm-3m", "share_of_atoms": 0.375, "formation_energy_eV_per_atom": -0.042, "structure_is_by_analogy": true}, {"formula": "H2", "share_of_atoms": 0.031}], "energy_above_that_mixture_meV_per_atom": -8}, "structure": {"cell": {"a": 4.264, "c": 10.683}, "sites": [["Pa", "3a", 0, 0, 0], ["Mn", "3b", 0, 0, 0.5], ["H", "18h", 0.1518, 0.8482, 0.2454]], "relaxed_in": "r²SCAN", "before_relaxation": {"source": "a calculated one from the Alexandria database", "space_group": "R-3m", "cell": {"a": 4.276, "c": 10.476}, "sites": [["Pa", "3a", 0, 0, 0], ["Mn", "3b", 0, 0, 0.5], ["H", "18h", 0.1471, 0.8529, 0.2439]]}}, "notes_on_the_results": {"notes": ["With a gap as narrow as this crystal's, r²SCAN can put the wrong valley lowest, as it does in Ge.", "Through its 18 H, Pa shares faces with 6 Pa and 6 Mn, and edges with 6 Pa. Through its 6 H, Mn shares faces with 6 Pa.", "The formation energy is relative to tetragonal Pa, antiferromagnetic δ-Mn (lower in r²SCAN than its usual form) and H₂ molecules.", "The relaxed crystal is itself among the listed phases, one from Alexandria.", "No moments survive from a start with parallel spins.", "The band gap is indirect, from a point near k = (0, 0.4, 1.4) to a point near k = (0, 0.01, 0.38). The least direct gap lies at the zone-boundary point k = (0, 0.5, 1). Here k is in the reciprocal axes of the conventional cell.", "At its size, the gap in r²SCAN is typically 20 to 40% too narrow, by our tests, and can be under half the real one."]}, "run_times": {"relaxation_and_ground_state": ["The learned potential PET-OMat, first guess at the structure, which DFT may not use (8 atoms): 8 s on 4 vCPUs (Intel Xeon).", "r²SCAN single point, 4 runs (8 atoms): from 5 s (784 k-points) to 7 s (196 k-points, spin-polarised) on 4 vCPUs, summing to 22 s.", "r²SCAN relaxation (8 atoms, 7×7×7 k-mesh, 7 steps): 7 s on 4 vCPUs (AMD EPYC).", "r²SCAN single point with band energies, 3 runs (8 atoms, 432 k-points): from 3 s (bands at 30 k-points) to 8 s (bands at 211 k-points) on 4 vCPUs, summing to 14 s.", "r²SCAN+SOC single point with band energies (8 atoms, 6×6×6 k-mesh, bands at 11 k-points): 6 s on 4 vCPUs (AMD EPYC).", "Together these used 3.8 vCPU-minutes."]}}